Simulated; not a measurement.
{"formula": "Cs2Rb2Sb2O5", "space_group": "Cm", "property": "orbital make-up of the electronic states", "method": {"name": "r²SCAN+rVV10, with Löwdin's projections of the states", "program": "our DFT code", "known_error": "In our tests on 61 crystals, our DFT code and VASP agreed within 0.05 eV on a centre and 1 point on a share nine times in ten, but another choice of orbitals often changes a share by 10 to 60% of itself, and typically moves a centre by 0.1 eV, or by 0.3 for an early metal's d and 0.7 for a metal's p."}, "notes": ["Our DFT code projects the states on free atoms' orbitals, made orthogonal by Löwdin's method, and our own script averages over energy, so counts and shares are approximate.", "A shell's centre is the mean energy of the middle 80% of its filled states, over all its element's atoms, and its marks are the means around their 10% and 90% points. Its count includes its share of the bonds, so a formally empty shell has one too.", "What a shell has below the lowest energy that is counted, as in the 2s bands of N, O and F, is left out, so its count can be short.", "Energies are from the valence-band top, and states are counted down to −12 eV, or −17 for Cs 5p, Rb 4p and Sb 5s. A shell may have gaps between its marks, so its centre is a mean and needn't be a level. Weight in a distant band can pull a mark far out, and the centre too.", "The shares of the highest filled and the lowest empty state are means over any states that are degenerate with them. Those within 0.3 eV can differ, since a flatter band nearby can outweigh that state.", "The empty d shell of Cs isn't projected on, so the other atoms' shares take in part of that weight.", "These states are calculated without spin–orbit coupling, which would split Cs 5p, Rb 4p and Sb 5p.", "The remaining notes are on the crystal's structure and ground state.", "The gap in r²SCAN+rVV10 is typically 20 to 30% too narrow, by our tests."], "caution": "Some of these results are doubtful; see the notes after them.", "structure": {"cell": {"a": 10.288, "b": 6.754, "c": 7.919, "beta": 98.64}, "sites": [["Cs", "2a", 0, 0, 0], ["Cs", "2a", 0.3271, 0, 0.3535], ["Rb", "2a", -0.0003, 0, 0.5105], ["Rb", "2a", 0.6593, 0, 0.6508], ["Sb", "2a", 0.3585, 0, 0.8433], ["Sb", "2a", 0.6574, 0, 0.1919], ["O", "2a", 0.5468, 0, 0.9611], ["O", "4b", 0.0834, 0.2827, 0.2993], ["O", "4b", 0.3773, 0.2193, 0.6962]], "relaxed_in": "r²SCAN+rVV10", "starting_structure": "a calculated one from the Open Quantum Materials Database"}, "values": {"filled_shells": {"Cs 5p": {"electrons_per_atom": 5.9, "centre_eV": -7.45, "lower_mark_eV": -7.8, "upper_mark_eV": -6.8}, "Rb 4p": {"electrons_per_atom": 6.0, "centre_eV": -10.08, "lower_mark_eV": -10.4, "upper_mark_eV": -9.8}, "Sb 5s": {"electrons_per_atom": 1.3, "centre_eV": -6.26, "lower_mark_eV": -8.3, "upper_mark_eV": -0.6}, "Sb 5p": {"electrons_per_atom": 1.8, "centre_eV": -2.83, "lower_mark_eV": -5.4, "upper_mark_eV": -0.5}, "O 2p": {"electrons_per_atom": 5.1, "centre_eV": -1.83, "lower_mark_eV": -4.9, "upper_mark_eV": -0.6}}, "shares_within_0.3_eV_of_the_valence_band_top_percent": {"O 2p": 65, "Sb 5p": 15, "Sb 5s": 11, "the rest": 9}, "shares_within_0.3_eV_of_the_conduction_band_bottom_percent": {"Sb 5p": 40, "O 2p": 16, "Sb 5s": 1, "the rest": 44}, "shares_of_the_highest_filled_state_percent": {"O 2p": 64, "Sb 5p": 16, "Sb 5s": 12, "the rest": 8}, "shares_of_the_lowest_empty_state_percent": {"Sb 5p": 36, "O 2p": 12, "the rest": 51}}, "ground_state": {"method": "r²SCAN+rVV10", "program": "our DFT code", "energy_above_hull_meV_per_atom": 14, "magnetic_order": "none"}, "notes_on_the_results": {"notes": ["The highest energy at which Cs 5p holds most of the states is −7.00 eV, and the next band begins 0.35 eV above that. The highest energy at which Rb 4p holds most of the states is −9.80 eV, and the next band begins 1.30 eV above that.", "The rest of the states lies in shells that aren't named, such as most elements' outer s, or in no orbital, as between the atoms. At the conduction-band bottom it is so large that the named shells are a poor description. Most metals' empty p shells aren't projected on, so their neighbours' counts and shares take in part of that weight."]}, "run_times": {"this_property": ["Our DFT code, r²SCAN+rVV10 single point with density of states (11 atoms, 100 k-points, 700-point k-mesh for the density of states): 61 s on 16 vCPUs (Intel Xeon)."]}}